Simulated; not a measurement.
{"formula": "LiPb2CeS4", "space_group": "P2/m", "property": "relaxed structure and formation energy", "method": {"name": "r²SCAN", "program": "dft", "known_error": "On compounds other than oxides and halides in our tests, it missed measured formation enthalpies by 0.06 eV per atom and volumes by 1.6% on average. Its competing phases and elements may have used any of our builds. Put on one zero, their energies agreed within 0.13 meV per atom in nine of ten, but about one magnetic run in fifty ended in another state."}, "notes": ["A learned potential took the relaxation's first steps, and DFT finished it. No distortion of lower symmetry was looked for, except any that an order of spins or orbitals brings, so the crystal may be unstable against one.", "The hull is built from a list of measured and predicted phases of these elements, in the same method. Most of those were relaxed by a learned potential and then loosely by DFT, which in a few left the potential's cell as it was.", "Without spin–orbit coupling, which lowers free atoms of Tl, Pb, Bi and Po, the cohesive energy is too high.", "A label such as Pb1 counts that element's sites, in the structure's order.", "The formation energy is relative to bcc Li, fcc Pb, fcc Ce and orthorhombic S₈.", "Our list of phases has no other structure of this formula, so none was compared.", "r²SCAN leaves the 4f electron of trivalent Ce at the Fermi level, which can make an insulator a metal. A partly filled 4f shell has several states in r²SCAN, and a calculation can end in one that is up to 0.1 eV per atom above the lowest.", "r²SCAN can choose the wrong magnetic order, or give one to a crystal that really has none.", "The moment on Ce is the spin alone, without the orbital moment, which opposes the spin and is usually larger."], "caution": "Some of these results are doubtful; see the notes after them.", "values": {"formation_energy_eV_per_atom": -1.329, "energy_above_hull_meV_per_atom": 49, "cohesive_energy_eV_per_atom": 4.2, "band_gap_eV": 0.9, "gap_is_direct": true, "least_direct_gap_eV": 0.9, "density_g_per_cm3": 5.76, "volume_Å3_per_atom": 24.86, "magnetic_order": "antiferromagnetic", "kind_of_order_is_decided_in_this_method": false, "net_moment_μB_per_formula_unit": 0.0, "dimensions_of_bonding": 3, "is_polar": false, "nearest_neighbours_Å": {"Li–S": 2.79, "Ce–S": 2.82, "Pb–S": 2.96}, "neighbours": {"Li": "6 S (2 at 2.79 and 4 at 2.88 Å) [LiS₆ octahedron]", "Pb1": "6 S (2 at 2.96 and 4 at 3.00 Å) [PbS₆ octahedron, angles 86 to 94°]", "Pb2": "6 S at 2.99 Å [PbS₆ octahedron, angles 86 to 94°]", "Ce": "6 S (2 at 2.82 and 4 at 2.88 Å) [CeS₆ octahedron]", "S1": "1 Li at 2.79 Å, 2 Ce at 2.88 Å and 3 Pb (1 at 2.99 and 2 at 3.00 Å)", "S2": "1 Ce at 2.82 Å, 2 Li at 2.88 Å and 3 Pb (1 at 2.96 and 2 at 2.99 Å)"}, "lowest_mixture_of_other_formulas": [{"formula": "PbS", "space_group": "Fm-3m", "share_of_atoms": 0.5, "formation_energy_eV_per_atom": -0.666, "structure_is_from": "the Materials Project"}, {"formula": "LiCeS2", "space_group": "Pnma", "share_of_atoms": 0.5, "formation_energy_eV_per_atom": -2.09, "structure_is_by_analogy": true}], "energy_above_that_mixture_meV_per_atom": 49}, "structure": {"cell": {"a": 6.983, "b": 4.157, "c": 7.229, "beta": 108.66}, "sites": [["Li", "1a", 0, 0, 0], ["Pb", "1f", 0, 0.5, 0.5], ["Pb", "1g", 0.5, 0, 0.5], ["Ce", "1e", 0.5, 0.5, 0], ["S", "2m", 0.2511, 0, 0.7684], ["S", "2n", 0.247, 0.5, 0.2351]], "relaxed_in": "r²SCAN", "before_relaxation": {"source": "a calculated one from the Alexandria database", "space_group": "P2/m", "cell": {"a": 6.982, "b": 4.151, "c": 7.238, "beta": 108.68}, "sites": [["Li", "1a", 0, 0, 0], ["Pb", "1f", 0, 0.5, 0.5], ["Pb", "1g", 0.5, 0, 0.5], ["Ce", "1e", 0.5, 0.5, 0], ["S", "2m", 0.2531, 0, 0.7716], ["S", "2n", 0.2462, 0.5, 0.2317]]}}, "notes_on_the_results": {"notes": ["Through its 6 S, Li shares edges with 2 Li, 6 Pb and 4 Ce, and corners with 6 Pb. Through its 6 S, Pb1 shares edges with 4 Li, 6 Pb and 2 Ce, and corners with 6 Ce. Through its 6 S, Pb2 shares edges with 2 Li, 6 Pb and 4 Ce, and corners with 6 Li. Through its 6 S, Ce shares edges with 4 Li, 6 Pb and 2 Ce, and corners with 6 Pb.", "The magnetic order is undecided, since the lowest states are too close to rank with confidence.", "The magnetic order is in doubt, since the runs that ranked the orders may have filled the orbitals differently.", "Its gap is called direct or indirect in the zone of the magnetic cell, which is twice as large as the crystal's primitive cell and folds its bands. The calculation leaves out spin–orbit coupling, which may narrow or close its gap. In our tests on 186 insulators with lead, it took 0.3 eV off the gap in the median, and up to 1.4.", "Its bands and formation energy have no values with spin–orbit coupling, since the further runs for that didn't find the crystal's gap again, even without the coupling. In r²SCAN their gaps are 0.75 eV with it and 0.51 eV without it, on their own k-mesh.", "Beside the open 4f shell of trivalent Ce, the gap in r²SCAN usually opens at the 4f levels, and one of this size was typically a third of HSE06's in our tests."]}, "run_times": {"relaxation_and_ground_state": ["The learned potential PET-MAD, first guess at the structure, which DFT may not use (8 atoms): 15 s on 4 vCPUs (AMD EPYC).", "r²SCAN single point, 4 runs (8 atoms, spin-polarised): from 88 s (96 k-points, light settings) to 3.5 min (54 k-points) on 4 vCPUs (Intel Xeon), summing to 9.9 min.", "r²SCAN single point, 8 runs (spin-polarised): from 18 s to 71 s (both of those: 16 atoms, 48 k-points, light settings) on 16 vCPUs, summing to 6.9 min.", "r²SCAN relaxation, 6 runs (spin-polarised): from 41 s (16 atoms, 48 k-points, 2 steps) to 4.4 min (16 atoms, 120 k-points, 4 steps) on 16 vCPUs, summing to 15 min.", "r²SCAN single point (8 atoms, 96 k-points, light settings): 18 s on 4 vCPUs (Intel Xeon).", "r²SCAN relaxation, with its SCF unconverged (8 atoms, 200 k-points, spin-polarised): 2.8 min on 16 vCPUs (Intel Xeon).", "r²SCAN single point with band energies, 3 runs (16 atoms, spin-polarised): from 31 s (120 k-points, bands at 47 k-points) to 35 s (32 k-points, bands at 11 k-points) on 16 vCPUs, summing to 1.7 min.", "r²SCAN+SOC single point with band energies, 2 runs (16 atoms, 32 k-points): 3.8 min (bands at 11 k-points) and 17 min (with a search for the band edges over many further k-points) on 16 vCPUs (Intel Xeon).", "Together these used 13 vCPU-hours."]}}